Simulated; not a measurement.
{"formula": "KUTiO5", "space_group": "C2/c", "property": "effective masses", "method": {"name": "r²SCAN+U without spin–orbit coupling or phonons, as the bare bands' conductivity masses, averaged over each edge's carriers at 300 K", "program": "The DFT code and BoltzTraP2 26.3.1"}, "notes": ["A carrier's mass is the harmonic mean over directions.", "The distance to the next band is the least at one k-point, among the states within 0.1 eV of the edge.", "The moments are held in their order, which a real crystal may have lost at 300 K. Another order, even of nearly the same energy, can halve or double a heavy mass.", "Values are capped at 50 mₑ. A heavier mass is only rough, and the interpolation's noise can make it far too light.", "These masses can depend strongly on the U, and with the same U two codes differed by a quarter in one of our tests. Real carriers in such a crystal may hop as small polarons, which are left out.", "In reality an actinide's 5f bands are much changed by spin–orbit coupling and by correlation, which are left out, so the figures for any edge that is made of them are only a rough guide.", "Coordinates of k are in the reciprocal axes of the conventional cell.", "The remaining notes are on the crystal's structure and ground state.", "The ground state's moments on uranium are the spins alone, without the orbital moments that spin–orbit coupling brings. The real moments on uranium, and their order, may be quite different, or they may vanish.", "In our tests on UO₂, CeO₂ and CeF₃, the gap in r²SCAN+U was about 1 to 3 eV too narrow (against the measured gaps in Chen and Kaltsoyannis, J. Phys. Chem. C 126, 11426, 2022; Lukens et al., Chemical Science, 2023; and Itoh et al., Journal of Luminescence, 2009).", "With spin–orbit coupling a gap in r²SCAN+U is usually too narrow, so it needn't be nearer the real one than the gap without.", "r²SCAN+U can choose the wrong magnetic order, or give one to a crystal that really has none."], "caution": "Some of these results are doubtful; see the notes after them.", "values": {"electron_mass_mₑ": 4.3, "electron_masses_by_direction_mₑ": {"along b": 4.2, "at 11° from [101]": 4.3, "at 7° from [10−1]": 4.4}, "electron_density_of_states_mass_mₑ": 4.1, "effective_density_of_conduction_states_at_300_K_per_cm3": 2.1e+20, "conduction_bottom_at": "Γ", "distance_to_the_next_conduction_band_of_its_spin_eV": 0.03, "hole_mass_mₑ": "over 50", "hole_masses_by_direction_mₑ": {"along b": "over 50", "at 3° from a": "over 50", "at 3° from the normal to the ab plane": "over 50"}, "hole_density_of_states_mass_mₑ": 38, "effective_density_of_valence_states_at_300_K_per_cm3": 6e+21, "valence_top_at": "zone-boundary point k = (0.5, 0.5, 0)", "distance_to_the_next_valence_band_of_its_spin_eV": 1.19}, "structure": {"cell": {"a": 7.436, "b": 9.794, "c": 7.978, "beta": 114.96}, "sites": [["K", "4e", 0, 0.3323, 0.25], ["U", "4a", 0, 0, 0], ["Ti", "4e", 0, 0.6867, 0.25], ["O", "4e", 0, 0.0661, 0.25], ["O", "8f", 0.09, 0.2041, 0.6145], ["O", "8f", 0.1945, 0.4275, 0.9002]], "relaxed_in": "r²SCAN+U (U = 1 eV on uranium and 1.4 eV on Ti)", "starting_structure": "a calculated one from the Alexandria database"}, "ground_state": {"method": "r²SCAN+U", "program": "dft", "energy_above_hull_meV_per_atom": 34, "magnetic_order": "antiferromagnetic"}, "notes_on_the_results": {"notes": ["The valence band comes within 0.02 eV of its top at Γ too.", "Holes, whose edge lies at the zone-boundary point k = (0.5, 0.5, 0): 1300 mₑ along b, 2300 at 3° from a and 6900 at 3° from the normal to the ab plane, with a harmonic mean of 2200. Their band comes within 0.02 eV of that edge at Γ, where the gap counts as direct. Their density-of-states mass, with all bands and valleys, is 38.4 mₑ. At the edge's own wavevector, the next band of its spin lies 1.26 eV lower. Among the states within 0.1 eV of the edge, that vertical distance falls to about 1.19 eV."], "on_the_method": {"known_error": "We have no test on magnets or on bands as narrow as its electrons' and holes', whose masses depend strongly on the functional and the U, and whose real carriers often hop as small polarons."}}, "run_times": {"this_property": ["r²SCAN+U single point with band energies, 4 runs (16 atoms, 180 k-points, spin-polarised): from 1.8 min (bands at 309 k-points) to 3.4 min (bands at 320 k-points) on 16 vCPUs (Intel Xeon), summing to 9.6 min.", "BoltzTraP2, band interpolation and Boltzmann transport (16 atoms, 16 bands, 392 irreducible k-points): 8 s on 4 vCPUs (AMD EPYC).", "Together these used 2.6 vCPU-hours."]}}